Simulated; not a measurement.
{"formula": "Na2Pd(NO3)4", "space_group": "P2_1/c", "property": "surface energy and band edges", "of": {"face": "(0 0 1)", "termination": "half a plane of O, with O at 0.35 Å, N at 0.73 Å, O at 1.72 Å, half a plane of O at 1.99 Å and Na at 2.16 Å beneath it as cut"}, "method": {"name": "r²SCAN on a slab, with HSE06 for the band edges that are marked so", "program": "dft", "known_error": "In our tests on ten faces, ionisation energies were on average 0.4 eV off in HSE06 and 0.8 in r²SCAN, and up to 1.1 and 1.7 too low (MgO), and seven faces' affinities 0.3 and 0.4 eV off on average, and up to 0.9 and 1.2; the surface energy is untested."}, "notes": ["The band edges are the crystal's own, and leave out the face's states in the gap.", "The cut isn't flat, but goes round some atoms.", "The cut breaks 10.8 Na–O (2.38 to 2.54 Å) bonds per nm², for the two new faces together.", "The slab is bare and stoichiometric. A learned potential (PET-OMat) chose its cut and starting positions, from which r²SCAN relaxed it, with its middle held. A reconstruction may have been missed.", "The remaining notes are on the crystal's structure and ground state.", "In our tests on compounds of Rh, Ir, Pd, Pt or Au with oxygen or a halogen, the gap in r²SCAN was typically 30 to 50% narrower than HSE06's, which may itself be too wide."], "structure": {"cell": {"a": 7.081, "b": 7.836, "c": 8.941, "beta": 92.61}, "sites": [["Na", "4e", 0.276, 0.0654, 0.3813], ["Pd", "2a", 0, 0, 0], ["N", "4e", 0.1444, 0.1029, 0.7206], ["N", "4e", 0.3141, 0.7182, 0.5682], ["O", "4e", 0.0519, 0.5221, 0.1779], ["O", "4e", 0.1484, 0.1462, 0.8619], ["O", "4e", 0.1755, 0.6977, 0.4693], ["O", "4e", 0.237, 0.1931, 0.6389], ["O", "4e", 0.3431, 0.6136, 0.6682], ["O", "4e", 0.4107, 0.6521, 0.0526]], "relaxed_in": "r²SCAN", "starting_structure": "a measured one from the Crystallography Open Database", "slab": {"atoms": 114, "thickness_A": 26.8, "surface_cell": {"a": 7.08, "b": 7.84, "gamma": 90.0}}}, "values": {"surface_energy_J_per_m2": 0.21, "ionisation_energy_eV": 7.41, "electron_affinity_eV": 5.21, "ionisation_energy_hse06_eV": 8.57, "electron_affinity_hse06_eV": 4.64, "gap_at_face_eV": 1.93, "filled_surface_states_above_valence_top_eV": 0.27, "tensile_surface_stress_averaged_over_directions_N_per_m": 0.0, "outer_atoms_move_out_from_slab_middle_A": {"O": -0.19}}, "ground_state": {"method": "r²SCAN", "program": "dft", "energy_above_hull_meV_per_atom": 0, "magnetic_order": "none"}, "run_times": {"this_property": ["The learned potential PET-OMat, first guess at the structure, which DFT may not use (38 atoms): 14 s on 4 vCPUs (AMD EPYC).", "The learned potential PET-OMat, screening and relaxations of candidate slabs, 4 runs: from 1.7 min (at most 128 atoms, 1 face) to 19 min (at most 128 atoms, 12 faces) on 16 vCPUs, summing to 35 min.", "r²SCAN relaxation in a fixed cell, 6 runs (cell with vacuum): from 34 s (114 atoms, 6 k-points, 5 steps) to 1.7 min (76 atoms, 6 k-points, 6 steps) on 16 vCPUs, summing to 5.8 min.", "r²SCAN single point, 12 runs: from 4 s (38 atoms, 3×3×3 k-mesh) to 2.5 min (114 atoms, 9 k-points, cell with vacuum) on 16 vCPUs, summing to 6.0 min.", "r²SCAN single point with band energies, 4 runs: from 6 s (38 atoms, 3×3×3 k-mesh, bands at 1 k-point) to 91 s (114 atoms, 9 k-points, bands at 20 k-points, cell with vacuum) on 16 vCPUs, summing to 3.8 min.", "r²SCAN single point with band energies (38 atoms, 24 k-points, bands at 1 k-point): 24 s on 4 vCPUs (Intel Xeon).", "HSE06 single point with band energies (38 atoms, 24 k-points, bands at 2 k-points): 24 s on 32 vCPUs (Intel Xeon).", "HSE06 single point, 3 runs (76 atoms, 4 k-points, cell with vacuum): 53 to 73 s each on 16 vCPUs (AMD EPYC), summing to 3.1 min.", "Together these used 15 vCPU-hours.", "These runs were for 3 cuts of its faces together."]}}